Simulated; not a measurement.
{"material": "amorphous Ti₀.₉Nd₀.₁O₁.₉₅ on InGaAs₂", "family": "amorphous insulators on silicon, germanium and other cubic channels", "design": {"channel": "InGaAs2", "host": "Ti", "guest": "Nd", "share": 0.1, "nitrogen": 0}, "what": "one periodic stack of amorphous Ti₀.₉Nd₀.₁O₁.₉₅ and InGaAs₂(001), with two interfaces", "formula": "Ga24In24Nd4Ti40As40O98", "method": "A stack is periodic, with two abrupt interfaces on InGaAs₂(001), and has no native oxide, interlayer, hydrogen or fixed charge. Both of the channel's faces end in Ga and In. The insulator has just enough extra anions to take the electrons of the faces' cut bonds. The channel is an unstrained, ordered cell of eight atoms, and not a random alloy. The insulator was melted and quenched between the faces by the learned potential PET-MAD, with every mass set to 25 u, under restraints that keep the channel whole, its back bonds free of anions, the anions apart and the film unpolarised. Then r²SCAN relaxed it for up to about eight steps at one k-point, with the channel's inner planes held, and lined up the two sides by the potentials at their atoms. The insulator's edges are medians over 6 cells of the glass alone, which PET-MAD quenched and r²SCAN relaxed. They are from PBE0 with 1/ε∞ of exact exchange, in one snapshot of PET-MAD's zero-point and 300 K vibrations. The channel's edges are HSE06's at r²SCAN's lattice, with the valence edge raised as spin–orbit coupling raises r²SCAN's. The code is our DFT code, but for the channel's lattice and spin–orbit shift and the glass's ε∞, which are VASP's.", "check_against_measurements": {"summary": "This method failed its check, against internal photoemission from one group on 12 channels and photoemission from seven groups on silicon. Between channels, a change in the insulator's conduction edge over the channel's valence edge was 0.68 eV off (root mean square), where 0.5 was allowed and predicting no change gives 0.70. A change of insulator was 0.69 eV off for electrons, against 0.64, and 0.87 for holes, against 0.92. Without silica, both were about twice as far off as predicting no change. Against internal photoemission, the conduction edges of insulators other than silica lay 0.5 eV too low on silicon, on average, and 0.5 eV too high on germanium. Barriers for holes were 0.7 eV too high on average, and Al₂O₃'s and HfO₂'s on silicon 0.9 to 2.3 eV too high. Nine of the alloy channels weren't compared, SiGe among them. The channel's gap, which the barrier for electrons subtracts, is unchecked, as are the density, the permittivity and the bonds.", "properties": {}}, "known_limit": "Where our DFT code holds a lanthanide's 4f shell in the core, it uses pslibrary's PAW files with an added f projector. That projector was set by agreement with VASP, so a repeat in VASP isn't wholly independent.", "caveats": ["The potential feels no long-range field, and it sets where the ions near the interface end up, and so the interface's dipole. Melting eight pairs again in r²SCAN moved their mean barriers by up to 0.7 eV, and the standard errors leave that out.", "A stack has a gap if r²SCAN gives it over 0.3 eV at its one k-point. The others are averaged in, and the mean is unsound if they are the majority.", "The learned potential treated Nd as La. DFT has Nd with its 4f shell in the core, so the edges leave out any 4f levels.", "By our own rule, a cell is partly crystallised if its cations' strongest Bragg peak is over half a perfect crystal's. Glassy ones have 0.15 to 0.4 of it, and some lie between.", "The hybrid's gaps of these glasses can miss those of real films by about 2 eV either way. Silica's is 9.9 eV against a measured 8.9 (Afanas'ev and Stesmans, 2000)."], "this_stack": {"electron_barrier_ev": 1.191, "hole_barrier_ev": 2.822, "r2scan_gap_at_one_k_point_ev": 1.179}, "mean_of_all_stacks": {"electron_barrier_ev": 1.483, "hole_barrier_ev": 2.534, "percent_with_a_gap": 100.0}, "partly_crystallised": false, "strongest_bragg_peak_of_the_cations": 0.214, "mean_atom_of_the_channel_faces": {"bonds_to_insulator_anions": 2.25, "bonds_to_insulator_cations": 0.125, "bonds_along_the_face": 0.0, "share_with_under_four_bonds": 0.0}, "largest_force_left_ev_angstrom": 0.121, "quench_ps": 13.8, "structure_from_learned_potential": {"lattice_angstrom": [[11.782, 0.0, 0.0], [0.0, 11.782, 0.0], [0.0, 0.0, 30.42]], "sites_fractional": [["Ga", 0.9928, 0.9853, 0.4727], ["In", 0.1891, 0.2107, 0.491], ["Ga", 0.014, 0.5123, 0.4832], ["In", 0.2336, 0.7218, 0.4944], ["Ga", 0.5124, 0.0453, 0.4897], ["In", 0.7554, 0.2251, 0.4877], ["Ga", 0.4926, 0.5072, 0.4831], ["In", 0.7656, 0.7837, 0.4732], ["As", 0.1032, 0.3629, 0.4357], ["As", 0.374, 0.1378, 0.44], ["As", 0.1257, 0.861, 0.436], ["As", 0.3822, 0.6363, 0.4366], ["As", 0.6215, 0.3741, 0.4428], ["As", 0.8819, 0.1216, 0.4294], ["As", 0.5987, 0.8862, 0.4374], ["As", 0.8916, 0.6306, 0.4353], ["Ga", 0.9963, 0.2473, 0.3843], ["In", 0.2562, 0.0015, 0.3892], ["Ga", 0.0043, 0.7515, 0.3856], ["In", 0.2489, 0.4965, 0.3904], ["Ga", 0.4982, 0.2526, 0.3905], ["In", 0.7413, 0.9948, 0.3863], ["Ga", 0.5002, 0.754, 0.3874], ["In", 0.7494, 0.4985, 0.3898], ["As", 0.1151, 0.125, 0.3389], ["As", 0.385, 0.375, 0.3389], ["As", 0.1151, 0.625, 0.3389], ["As", 0.385, 0.875, 0.3389], ["As", 0.6151, 0.125, 0.3389], ["As", 0.885, 0.375, 0.3389], ["As", 0.6151, 0.625, 0.3389], ["As", 0.885, 0.875, 0.3389], ["Ga", 0.0, 0.0, 0.2905], ["In", 0.25, 0.25, 0.2905], ["Ga", 0.0, 0.5, 0.2905], ["In", 0.25, 0.75, 0.2905], ["Ga", 0.5, 0.0, 0.2905], ["In", 0.75, 0.25, 0.2905], ["Ga", 0.5, 0.5, 0.2905], ["In", 0.75, 0.75, 0.2905], ["As", 0.1151, 0.375, 0.2421], ["As", 0.385, 0.125, 0.2421], ["As", 0.1151, 0.875, 0.2421], ["As", 0.385, 0.625, 0.2421], ["As", 0.6151, 0.375, 0.2421], ["As", 0.885, 0.125, 0.2421], ["As", 0.6151, 0.875, 0.2421], ["As", 0.885, 0.625, 0.2421], ["Ga", 0.0, 0.25, 0.1936], ["In", 0.25, 0.0, 0.1936], ["Ga", 0.0, 0.75, 0.1936], ["In", 0.25, 0.5, 0.1936], ["Ga", 0.5, 0.25, 0.1936], ["In", 0.75, 0.0, 0.1936], ["Ga", 0.5, 0.75, 0.1936], ["In", 0.75, 0.5, 0.1936], ["As", 0.1151, 0.125, 0.1452], ["As", 0.385, 0.375, 0.1452], ["As", 0.1151, 0.625, 0.1452], ["As", 0.385, 0.875, 0.1452], ["As", 0.6151, 0.125, 0.1452], ["As", 0.885, 0.375, 0.1452], ["As", 0.6151, 0.625, 0.1452], ["As", 0.885, 0.875, 0.1452], ["Ga", 0.9926, 0.0085, 0.0983], ["In", 0.2398, 0.2614, 0.0976], ["Ga", 0.9972, 0.5068, 0.0968], ["In", 0.2581, 0.7415, 0.0953], ["Ga", 0.5022, 0.9993, 0.0955], ["In", 0.748, 0.2493, 0.0946], ["Ga", 0.4956, 0.5024, 0.0957], ["In", 0.744, 0.7577, 0.0963], ["As", 0.1189, 0.3952, 0.0457], ["As", 0.3758, 0.1311, 0.0539], ["As", 0.1269, 0.8938, 0.0564], ["As", 0.3963, 0.6269, 0.0415], ["As", 0.6075, 0.3745, 0.0456], ["As", 0.8784, 0.1214, 0.0441], ["As", 0.6115, 0.8739, 0.0434], ["As", 0.8919, 0.6401, 0.0486], ["Ga", 0.0098, 0.2535, 0.006], ["In", 0.2296, 0.0332, 0.0016], ["Ga", 0.0127, 0.7888, 0.0074], ["In", 0.2878, 0.4775, 0.9927], ["Ga", 0.4789, 0.2449, 0.001], ["In", 0.7716, 0.9643, 0.9911], ["Ga", 0.506, 0.7571, 0.9793], ["In", 0.7232, 0.538, 0.0095], ["O", 0.4306, 0.7242, 0.7989], ["Ti", 0.8947, 0.5595, 0.5895], ["Ti", 0.9007, 0.4982, 0.7212], ["O", 0.1824, 0.0913, 0.6958], ["O", 0.363, 0.4244, 0.5022], ["Ti", 0.6447, 0.5056, 0.667], ["Nd", 0.0402, 0.9637, 0.7189], ["Nd", 0.9671, 0.7421, 0.9063], ["O", 0.5058, 0.8627, 0.6976], ["O", 0.3503, 0.4239, 0.5962], ["O", 0.6384, 0.3648, 0.8183], ["O", 0.5593, 0.3787, 0.6529], ["O", 0.9584, 0.4273, 0.6112], ["O", 0.6421, 0.1091, 0.5063], ["O", 0.6642, 0.6978, 0.7763], ["Ti", 0.6323, 0.6651, 0.5702], ["O", 0.4329, 0.0972, 0.7056], ["Ti", 0.2652, 0.0851, 0.8046], ["Ti", 0.6788, 0.6117, 0.9103], ["O", 0.8727, 0.8675, 0.6888], ["O", 0.4501, 0.5094, 0.7956], ["O", 0.4193, 0.1215, 0.8216], ["Ti", 0.1528, 0.8638, 0.8257], ["O", 0.2718, 0.2102, 0.7652], ["Ti", 0.2975, 0.1767, 0.7069], ["Ti", 0.3565, 0.0843, 0.5769], ["O", 0.2772, 0.8317, 0.7253], ["O", 0.7928, 0.4656, 0.6804], ["O", 0.0108, 0.8966, 0.8555], ["Ti", 0.4722, 0.0182, 0.9359], ["O", 0.008, 0.9314, 0.5826], ["O", 0.154, 0.5623, 0.5046], ["Ti", 0.8901, 0.9709, 0.8244], ["O", 0.7704, 0.7458, 0.9097], ["O", 0.9026, 0.0815, 0.778], ["Ti", 0.8156, 0.7267, 0.78], ["O", 0.9075, 0.854, 0.9703], ["O", 0.0314, 0.1975, 0.5963], ["O", 0.8001, 0.8274, 0.6168], ["O", 0.8859, 0.2333, 0.5379], ["O", 0.3091, 0.918, 0.8109], ["Ti", 0.2593, 0.4641, 0.5399], ["Ti", 0.1476, 0.5789, 0.7863], ["Ti", 0.9916, 0.3381, 0.5657], ["O", 0.3589, 0.1284, 0.915], ["O", 0.1949, 0.127, 0.8499], ["O", 0.2471, 0.9963, 0.6039], ["O", 0.9021, 0.1025, 0.8673], ["O", 0.6783, 0.0389, 0.7487], ["O", 0.4848, 0.3066, 0.7565], ["O", 0.1297, 0.7378, 0.7968], ["Ti", 0.8873, 0.4134, 0.9157], ["O", 0.1201, 0.1623, 0.9823], ["O", 0.8856, 0.9004, 0.506], ["O", 0.5066, 0.952, 0.7733], ["O", 0.8798, 0.6554, 0.8269], ["O", 0.6737, 0.6767, 0.6738], ["O", 0.3119, 0.6104, 0.5592], ["O", 0.2391, 0.4462, 0.7609], ["Ti", 0.2402, 0.8266, 0.9373], ["O", 0.876, 0.0824, 0.6869], ["Ti", 0.3614, 0.2764, 0.9047], ["O", 0.3803, 0.7328, 0.9413], ["O", 0.3503, 0.3475, 0.846], ["Ti", 0.1914, 0.4664, 0.7014], ["O", 0.6663, 0.1359, 0.8405], ["O", 0.8284, 0.0462, 0.5939], ["O", 0.5662, 0.7833, 0.6034], ["O", 0.2894, 0.1821, 0.5436], ["Ti", 0.6305, 0.3755, 0.8766], ["O", 0.3609, 0.737, 0.6404], ["O", 0.7392, 0.5617, 0.5963], ["O", 0.0114, 0.5223, 0.7825], ["O", 0.7347, 0.7525, 0.5398], ["O", 0.0118, 0.5293, 0.9173], ["O", 0.616, 0.6414, 0.9673], ["Ti", 0.8786, 0.4922, 0.8232], ["Ti", 0.5233, 0.7441, 0.6579], ["O", 0.4177, 0.1882, 0.6202], ["O", 0.1733, 0.6207, 0.7249], ["O", 0.2975, 0.3325, 0.6819], ["Ti", 0.8271, 0.7302, 0.668], ["O", 0.8914, 0.861, 0.7786], ["O", 0.557, 0.5913, 0.5285], ["Ti", 0.8821, 0.8299, 0.5635], ["O", 0.6545, 0.0112, 0.6618], ["O", 0.1195, 0.7439, 0.9628], ["O", 0.1631, 0.9626, 0.9389], ["O", 0.1278, 0.987, 0.7864], ["Ti", 0.154, 0.879, 0.5971], ["O", 0.7871, 0.5103, 0.9465], ["O", 0.607, 0.4974, 0.7274], ["O", 0.7567, 0.9169, 0.8466], ["O", 0.7582, 0.2944, 0.9024], ["O", 0.9571, 0.3919, 0.858], ["O", 0.9509, 0.3077, 0.9514], ["O", 0.3646, 0.9382, 0.9658], ["Ti", 0.7979, 0.982, 0.6466], ["O", 0.1376, 0.3586, 0.5429], ["O", 0.8175, 0.446, 0.7699], ["O", 0.5582, 0.5117, 0.8939], ["Ti", 0.5453, 0.0455, 0.8229], ["Ti", 0.2431, 0.7261, 0.684], ["O", 0.5187, 0.2876, 0.897], ["Ti", 0.147, 0.4662, 0.8944], ["O", 0.9488, 0.6966, 0.5608], ["Ti", 0.6557, 0.8556, 0.8925], ["O", 0.1375, 0.8073, 0.6545], ["O", 0.7676, 0.5023, 0.8685], ["Ti", 0.9597, 0.0989, 0.5651], ["O", 0.3793, 0.3324, 0.9656], ["Nd", 0.0797, 0.1382, 0.9086], ["Ti", 0.3633, 0.5877, 0.6134], ["O", 0.0597, 0.0852, 0.513], ["Ti", 0.3687, 0.3731, 0.7894], ["O", 0.1958, 0.5439, 0.8434], ["Ti", 0.4159, 0.3296, 0.6374], ["O", 0.2587, 0.528, 0.9269], ["O", 0.2488, 0.5582, 0.6549], ["O", 0.5806, 0.8788, 0.9467], ["O", 0.4405, 0.0003, 0.54], ["O", 0.9305, 0.472, 0.5328], ["Ti", 0.3927, 0.846, 0.7671], ["O", 0.1992, 0.8082, 0.5505], ["O", 0.189, 0.3197, 0.9056], ["Ti", 0.7619, 0.1377, 0.8871], ["O", 0.5805, 0.726, 0.8784], ["O", 0.7391, 0.0282, 0.9276], ["O", 0.927, 0.6379, 0.6428], ["Nd", 0.392, 0.6295, 0.8725], ["O", 0.2162, 0.7925, 0.8794], ["O", 0.8708, 0.6552, 0.7282], ["Ti", 0.5256, 0.6206, 0.7619], ["O", 0.5383, 0.1209, 0.9703], ["O", 0.0421, 0.439, 0.701], ["O", 0.7265, 0.2614, 0.7341], ["O", 0.5298, 0.968, 0.8754], ["Ti", 0.6294, 0.3591, 0.7592], ["Ti", 0.5557, 0.005, 0.7103], ["O", 0.452, 0.6586, 0.7141], ["O", 0.5193, 0.5831, 0.627], ["Ti", 0.7983, 0.1246, 0.7372]]}, "structure_after_r2scan": {"lattice_angstrom": [[11.782, 0.0, 0.0], [0.0, 11.782, 0.0], [0.0, 0.0, 30.42]], "sites_fractional": [["Ga", 0.9933, 0.9868, 0.4733], ["In", 0.1889, 0.2104, 0.4915], ["Ga", 0.0176, 0.5118, 0.4829], ["In", 0.234, 0.7205, 0.4971], ["Ga", 0.5113, 0.0445, 0.4904], ["In", 0.7516, 0.2232, 0.4877], ["Ga", 0.4893, 0.4988, 0.4791], ["In", 0.7692, 0.7884, 0.4708], ["As", 0.1039, 0.362, 0.4358], ["As", 0.373, 0.1383, 0.4404], ["As", 0.1257, 0.8593, 0.4379], ["As", 0.3801, 0.637, 0.4369], ["As", 0.6205, 0.369, 0.4406], ["As", 0.8815, 0.122, 0.43], ["As", 0.597, 0.8858, 0.4372], ["As", 0.8929, 0.6309, 0.4355], ["Ga", 0.9958, 0.2473, 0.3844], ["In", 0.2551, 0.0, 0.39], ["Ga", 0.005, 0.752, 0.3859], ["In", 0.2482, 0.4968, 0.3905], ["Ga", 0.4972, 0.2497, 0.3896], ["In", 0.741, 0.9949, 0.3862], ["Ga", 0.4997, 0.7525, 0.3871], ["In", 0.7498, 0.4987, 0.3898], ["As", 0.1151, 0.125, 0.3389], ["As", 0.385, 0.375, 0.3389], ["As", 0.1151, 0.625, 0.3389], ["As", 0.385, 0.875, 0.3389], ["As", 0.6151, 0.125, 0.3389], ["As", 0.885, 0.375, 0.3389], ["As", 0.6151, 0.625, 0.3389], ["As", 0.885, 0.875, 0.3389], ["Ga", 0.0, 0.0, 0.2905], ["In", 0.25, 0.25, 0.2905], ["Ga", 0.0, 0.5, 0.2905], ["In", 0.25, 0.75, 0.2905], ["Ga", 0.5, 0.0, 0.2905], ["In", 0.75, 0.25, 0.2905], ["Ga", 0.5, 0.5, 0.2905], ["In", 0.75, 0.75, 0.2905], ["As", 0.1151, 0.375, 0.2421], ["As", 0.385, 0.125, 0.2421], ["As", 0.1151, 0.875, 0.2421], ["As", 0.385, 0.625, 0.2421], ["As", 0.6151, 0.375, 0.2421], ["As", 0.885, 0.125, 0.2421], ["As", 0.6151, 0.875, 0.2421], ["As", 0.885, 0.625, 0.2421], ["Ga", 0.0, 0.25, 0.1936], ["In", 0.25, 0.0, 0.1936], ["Ga", 0.0, 0.75, 0.1936], ["In", 0.25, 0.5, 0.1936], ["Ga", 0.5, 0.25, 0.1936], ["In", 0.75, 0.0, 0.1936], ["Ga", 0.5, 0.75, 0.1936], ["In", 0.75, 0.5, 0.1936], ["As", 0.1151, 0.125, 0.1452], ["As", 0.385, 0.375, 0.1452], ["As", 0.1151, 0.625, 0.1452], ["As", 0.385, 0.875, 0.1452], ["As", 0.6151, 0.125, 0.1452], ["As", 0.885, 0.375, 0.1452], ["As", 0.6151, 0.625, 0.1452], ["As", 0.885, 0.875, 0.1452], ["Ga", 0.9958, 0.0052, 0.0979], ["In", 0.2435, 0.2568, 0.0974], ["Ga", 0.9999, 0.5029, 0.0969], ["In", 0.2599, 0.7392, 0.0952], ["Ga", 0.5046, 0.9958, 0.0957], ["In", 0.7507, 0.2458, 0.0943], ["Ga", 0.4985, 0.4983, 0.0955], ["In", 0.7472, 0.754, 0.0964], ["As", 0.1187, 0.3866, 0.0452], ["As", 0.3761, 0.1217, 0.0536], ["As", 0.1284, 0.889, 0.0555], ["As", 0.3963, 0.6201, 0.0414], ["As", 0.6071, 0.3662, 0.0449], ["As", 0.8791, 0.1138, 0.0437], ["As", 0.6117, 0.8682, 0.0435], ["As", 0.8937, 0.6335, 0.0486], ["Ga", 0.013, 0.2417, 0.0053], ["In", 0.2326, 0.0245, 0.9994], ["Ga", 0.0132, 0.7802, 0.0075], ["In", 0.2904, 0.4627, 0.9944], ["Ga", 0.4804, 0.2317, 0.0003], ["In", 0.7742, 0.9528, 0.9917], ["Ga", 0.5065, 0.7449, 0.9804], ["In", 0.7254, 0.5295, 0.0103], ["O", 0.4244, 0.697, 0.8079], ["Ti", 0.8944, 0.5582, 0.5875], ["Ti", 0.8959, 0.4855, 0.7211], ["O", 0.1736, 0.0803, 0.6972], ["O", 0.363, 0.4183, 0.5021], ["Ti", 0.6336, 0.4896, 0.6717], ["Nd", 0.0287, 0.959, 0.7225], ["Nd", 0.9684, 0.7282, 0.9069], ["O", 0.5333, 0.873, 0.6791], ["O", 0.351, 0.4168, 0.5975], ["O", 0.6421, 0.348, 0.8187], ["O", 0.5635, 0.3571, 0.6556], ["O", 0.9558, 0.4267, 0.611], ["O", 0.6381, 0.1107, 0.5092], ["O", 0.6714, 0.6784, 0.7843], ["Ti", 0.6381, 0.6575, 0.5626], ["O", 0.4214, 0.0773, 0.7081], ["Ti", 0.2668, 0.0644, 0.804], ["Ti", 0.6817, 0.5995, 0.9104], ["O", 0.8705, 0.8607, 0.6903], ["O", 0.4546, 0.4876, 0.7977], ["O", 0.4296, 0.0917, 0.8143], ["Ti", 0.1503, 0.847, 0.8275], ["O", 0.2708, 0.1943, 0.7658], ["Ti", 0.2894, 0.1648, 0.7072], ["Ti", 0.3535, 0.0794, 0.5775], ["O", 0.2724, 0.8146, 0.7269], ["O", 0.7883, 0.4566, 0.6814], ["O", 0.0066, 0.8772, 0.8567], ["Ti", 0.4753, 0.0044, 0.9343], ["O", 0.0012, 0.9312, 0.583], ["O", 0.1561, 0.5605, 0.5063], ["Ti", 0.8868, 0.9578, 0.8246], ["O", 0.7725, 0.733, 0.907], ["O", 0.8814, 0.0579, 0.7743], ["Ti", 0.8265, 0.7084, 0.7819], ["O", 0.9072, 0.8417, 0.9699], ["O", 0.0302, 0.1975, 0.5966], ["O", 0.7942, 0.8285, 0.6177], ["O", 0.8839, 0.2341, 0.5384], ["O", 0.3056, 0.898, 0.8121], ["Ti", 0.2619, 0.4611, 0.5404], ["Ti", 0.1521, 0.5613, 0.788], ["Ti", 0.9917, 0.3378, 0.5658], ["O", 0.3628, 0.1141, 0.9138], ["O", 0.206, 0.1061, 0.8513], ["O", 0.243, 0.9919, 0.6042], ["O", 0.9063, 0.0886, 0.8667], ["O", 0.6463, 0.0506, 0.7624], ["O", 0.4858, 0.2895, 0.7553], ["O", 0.1331, 0.7192, 0.7987], ["Ti", 0.8862, 0.4005, 0.916], ["O", 0.1203, 0.1505, 0.98], ["O", 0.8841, 0.9034, 0.506], ["O", 0.5038, 0.9079, 0.7686], ["O", 0.8909, 0.6414, 0.8292], ["O", 0.6721, 0.6646, 0.673], ["O", 0.3177, 0.6042, 0.5608], ["O", 0.241, 0.4325, 0.7605], ["Ti", 0.2393, 0.8162, 0.9371], ["O", 0.8924, 0.0752, 0.687], ["Ti", 0.3602, 0.2613, 0.9044], ["O", 0.3803, 0.7215, 0.942], ["O", 0.3506, 0.3199, 0.8445], ["Ti", 0.1871, 0.4557, 0.7011], ["O", 0.6616, 0.1263, 0.8467], ["O", 0.8259, 0.0499, 0.5971], ["O", 0.5463, 0.7336, 0.6006], ["O", 0.2868, 0.1778, 0.5448], ["Ti", 0.6299, 0.3613, 0.8776], ["O", 0.3537, 0.7267, 0.6471], ["O", 0.7399, 0.5586, 0.5908], ["O", 0.0163, 0.5034, 0.7858], ["O", 0.7308, 0.7624, 0.5372], ["O", 0.0131, 0.5205, 0.9136], ["O", 0.6192, 0.6313, 0.9676], ["Ti", 0.8816, 0.477, 0.8245], ["Ti", 0.5225, 0.7298, 0.6605], ["O", 0.4132, 0.1807, 0.6224], ["O", 0.1718, 0.6069, 0.726], ["O", 0.2953, 0.3226, 0.6824], ["Ti", 0.8224, 0.7248, 0.6672], ["O", 0.8997, 0.842, 0.7795], ["O", 0.5643, 0.5776, 0.5229], ["Ti", 0.8767, 0.8312, 0.5632], ["O", 0.6834, 0.0351, 0.6823], ["O", 0.1186, 0.7346, 0.9627], ["O", 0.1643, 0.9534, 0.9361], ["O", 0.1235, 0.9734, 0.7885], ["Ti", 0.1456, 0.8779, 0.5991], ["O", 0.7912, 0.5009, 0.9476], ["O", 0.6005, 0.4879, 0.731], ["O", 0.7527, 0.9076, 0.8442], ["O", 0.7578, 0.2845, 0.9048], ["O", 0.951, 0.3705, 0.8585], ["O", 0.9552, 0.2956, 0.9502], ["O", 0.3655, 0.9277, 0.9645], ["Ti", 0.8062, 0.9824, 0.6497], ["O", 0.1385, 0.3568, 0.5438], ["O", 0.8157, 0.4403, 0.7709], ["O", 0.5596, 0.4974, 0.8949], ["Ti", 0.5599, 0.027, 0.819], ["Ti", 0.2265, 0.7193, 0.6843], ["O", 0.5175, 0.2772, 0.8981], ["Ti", 0.1497, 0.4537, 0.8951], ["O", 0.944, 0.6989, 0.5597], ["Ti", 0.6522, 0.8408, 0.8924], ["O", 0.1246, 0.8106, 0.6572], ["O", 0.7679, 0.4917, 0.869], ["Ti", 0.9558, 0.1014, 0.5653], ["O", 0.3772, 0.3175, 0.9659], ["Nd", 0.0821, 0.1275, 0.9069], ["Ti", 0.3565, 0.5811, 0.6173], ["O", 0.0582, 0.0853, 0.5144], ["Ti", 0.3696, 0.3572, 0.7891], ["O", 0.2062, 0.5258, 0.8446], ["Ti", 0.415, 0.3225, 0.6388], ["O", 0.2617, 0.512, 0.9284], ["O", 0.2311, 0.5502, 0.6526], ["O", 0.5814, 0.8652, 0.9464], ["O", 0.4385, 0.9973, 0.5406], ["O", 0.9331, 0.472, 0.5323], ["Ti", 0.3846, 0.8108, 0.7704], ["O", 0.1919, 0.7972, 0.5552], ["O", 0.1879, 0.3047, 0.9043], ["Ti", 0.7662, 0.1275, 0.889], ["O", 0.5777, 0.7097, 0.8807], ["O", 0.7429, 0.0167, 0.9284], ["O", 0.9229, 0.6357, 0.6416], ["Nd", 0.3931, 0.6122, 0.8779], ["O", 0.2139, 0.7742, 0.8802], ["O", 0.8717, 0.643, 0.7279], ["Ti", 0.5333, 0.6121, 0.7708], ["O", 0.5394, 0.1081, 0.9689], ["O", 0.0399, 0.4261, 0.7018], ["O", 0.7326, 0.2507, 0.7342], ["O", 0.5343, 0.9504, 0.8735], ["Ti", 0.6273, 0.3437, 0.7605], ["Ti", 0.5457, 0.9939, 0.7162], ["O", 0.4704, 0.6898, 0.7263], ["O", 0.4933, 0.5568, 0.6474], ["Ti", 0.7768, 0.1056, 0.7323]]}, "definitions": "The barrier for holes is the channel's valence edge less the insulator's, and that for electrons is the insulator's conduction edge less the channel's. By our own rule, the glass's valence edge passes over one filled level for every 20 anions, which in oxides usually puts it 0.2 to 0.7 eV under the highest, and with nitrogen can put it further. Its conduction edge passes over up to as many empty levels that are spread over fewer than ten atoms.", "run_times": ["r²SCAN and HSE06 on the channel's crystal in our DFT code (8 atoms): 279 s on 16 vCPUs (AMD EPYC).", "melt, quench and vibrations of the glass with PET-MAD, 6 runs (103 atoms): 1,060 to 2,554 s each on 4 vCPUs (AMD EPYC, Intel Xeon).", "r²SCAN relaxation of the glass in our DFT code, 6 runs (103 atoms): 298 to 1,208 s each on 16 vCPUs (AMD EPYC, Intel Xeon).", "levels of the glass in our DFT code, once with HSE06 and twice with dielectric-dependent PBE0, 6 runs (103 atoms): 319 to 712 s each on 16 vCPUs (AMD EPYC, Intel Xeon).", "melt and quench of the insulator on the channel with PET-MAD, 10 runs (230 atoms): 731 to 1,534 s each on 16 vCPUs (AMD EPYC, Intel Xeon).", "r²SCAN relaxation of the stack in our DFT code, 10 runs (230 atoms): 352 to 694 s each on 16 vCPUs (Intel Xeon)."]}